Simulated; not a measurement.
{"formula": "LiAgMn2Cl6", "space_group": "R3", "property": "magnetic ground state among collinear orders", "method": {"name": "r²SCAN+U (U = 1.7 eV on Mn)", "program": "dft", "known_error": "On oxides and halides with a U in our tests, it told rightly whether a magnet has a net moment or is an antiferromagnet in 158 of 184, missed measured ordered moments by 0.3 μB on average, and gave an order to 10 of 11 that really have none. Its competing phases and elements may have used any of our builds. Put on one zero, their energies agreed within 0.13 meV per atom in nine of ten, but about one magnetic run in fifty ended in another state."}, "notes": ["The moments are spins alone, and a site's is that within a sphere whose radius is about 0.4 of its atom's shortest bond.", "A label such as Mn1 counts that element's sites, in the structure's order.", "In our tests on five chlorides and bromides, the gap in r²SCAN with a U was up to 1.5 eV too narrow."], "caution": "Some of these results are doubtful; see the notes after them.", "values": {"magnetic_order": "ferrimagnetic", "kind_of_order_is_decided_in_this_method": true, "net_moment_μB_per_formula_unit": 0.0, "site_moments_μB": {"Mn1": 4.48, "Mn2": -4.49}, "list_of_orders": [{"order": "the ground state's order (spins opposed in all of the Mn1–Mn2 pairs at 4.68 Å and all at 4.87 Å)", "energy_meV_per_magnetic_atom": -25}, {"order": "spins opposed in 2/3 of the Mn1–Mn2 pairs at 4.68 Å and 2/3 at 4.87 Å", "energy_meV_per_magnetic_atom": -17.6}, {"order": "spins opposed in none of the Mn1–Mn2 pairs at 4.68 Å and all at 4.87 Å", "energy_meV_per_magnetic_atom": -13.5}, {"order": "spins opposed in all of the Mn1–Mn2 pairs at 4.68 Å and none at 4.87 Å", "energy_meV_per_magnetic_atom": -13.4}, {"order": "parallel spins", "energy_meV_per_magnetic_atom": 0}]}, "structure": {"cell": {"a": 6.528, "c": 17.573}, "sites": [["Li", "3a", 0, 0, 0], ["Ag", "3a", 0, 0, 0.4829], ["Mn", "3a", 0, 0, 0.1967], ["Mn", "3a", 0, 0, 0.6882], ["Cl", "9b", 0.0188, 0.6774, 0.2692], ["Cl", "9b", 0.0494, 0.3479, 0.7662]], "relaxed_in": "r²SCAN+U (U = 1.7 eV on Mn)", "starting_structure": "a calculated one from the Alexandria database"}, "ground_state": {"method": "r²SCAN+U", "program": "dft", "energy_above_hull_meV_per_atom": 21}, "notes_on_the_results": {"notes": ["By their coarse meshes of k-points, the list's energies can be several meV off.", "Its opposed Mn moments are equal, as in an antiferromagnet, and it counts as ferrimagnetic only because no symmetry relates their sites. Spins are opposed in all of the Mn1–Mn2 pairs at 4.68 Å and in all at 4.87 Å. The pairs that Cl bridges at over 140° are Mn–Cl–Mn at 4.87 Å (142°), all opposed.", "This is the lowest state found from eight collinear starts. The list's distances and energies, per Mn, are from rougher runs with fewer k-points, on the structure relaxed from parallel spins. With the full k-points, and relaxed only where that promised a gain, this state lies 25 meV per Mn below parallel spins. Relaxing this order promised next to no gain, so its structure is the one to which the parallel start relaxed. The list leaves out further states, from −13.3 up."]}}